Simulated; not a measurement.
{"formula": "Cs2LiLa(BO3)2", "space_group": "Pbcm", "property": "band gap under pressure", "method": {"name": "r²SCAN, from cells of slightly less and more volume with the shape and atoms relaxed, at 0 K", "program": "dft", "known_error": "In our tests of r²SCAN on nine mostly stiff crystals without moments, the gap's dE/d ln V was on average 1.0 eV from the measured one and its dE/dP 7 meV per GPa, though a soft crystal's error per GPa can be many times that."}, "notes": ["The remaining notes are on the crystal's structure and ground state.", "The gap in r²SCAN is typically 20 to 30% too narrow, by our tests."], "values": {"gap_slope_with_pressure_meV_per_GPa": 87.9, "gap_slope_with_log_volume_eV": -4.85, "least_direct_gap_slope_with_log_volume_eV": -4.85, "hydrostatic_bulk_modulus_GPa": 55.1}, "structure": {"cell": {"a": 7.301, "b": 10.066, "c": 10.416}, "sites": [["Cs", "8e", 0.2253, 0.0763, 0.0533], ["Li", "4d", 0.055, 0.3373, 0.25], ["La", "4d", 0.3561, 0.7253, 0.25], ["B", "4c", 0.8169, 0.25, 0], ["B", "4d", 0.3434, 0.4289, 0.25], ["O", "4c", 0.626, 0.25, 0], ["O", "4d", 0.191, 0.51, 0.25], ["O", "4d", 0.3194, 0.2924, 0.25], ["O", "4d", 0.484, 0.9839, 0.25], ["O", "8e", 0.094, 0.7115, 0.6101]], "relaxed_in": "r²SCAN", "starting_structure": "a measured one from the Crystallography Open Database"}, "ground_state": {"method": "r²SCAN", "program": "dft", "energy_above_hull_meV_per_atom": 0, "band_gap_eV": 4.99, "magnetic_order": "none"}, "notes_on_the_results": {"notes": ["With 2% less and more volume (steps of 0.02 in ln V), and the shape and atoms relaxed, the pressure changes by +1.16 and −1.05 GPa, which is a bulk modulus of 55.1 GPa. Each 1% of volume changes a by 0.40%, b by 0.36% and c by 0.25%.", "The r²SCAN gap changes by +96 meV when squeezed and by −98 meV when stretched, so dE/d ln V is −4.85 eV and dE/dP is 87.9 meV per GPa.", "The gap stays direct, so the least direct gap has nearly the same slope."]}, "run_times": {"this_property": ["r²SCAN relaxation in a fixed cell, 6 runs (48 atoms, 54 k-points): from 19 s (2 steps) to 90 s (6 steps) on 16 vCPUs, summing to 5.0 min.", "r²SCAN single point with band energies, 3 runs (48 atoms, bands at 19 k-points): from 16 s to 37 s (both of those: 16 k-points) on 16 vCPUs, summing to 86 s.", "Together these used 1.7 vCPU-hours."]}}